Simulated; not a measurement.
{"material": "amorphous Sb₃₂As₂₅Te₄₃", "family": "selector and phase-change alloys", "design": {"base": "Te", "second": "Sb", "second_percent": 32, "third": "As", "third_percent": 25, "fourth": null, "fourth_percent": 0}, "nominal_atomic_percent": {"As": 25.0, "Sb": 32.0, "Te": 43.0}, "method": "A learned potential (a NEP) cooled 6 melts of about 100 atoms (starting temperature 1200 K) at 0.7 to 2.1 K/ps, under 0.3 GPa, and another, PET-MAD, annealed them. r²SCAN+rVV10 then relaxed each glass's atoms and volume at 0 K. The melts were cooled under a load, which was chosen to bring six trial glasses near their measured densities. So fast a quench leaves more disorder than a real glass has, and the composition may really crystallise or unmix. VASP then calculated the cells in r²SCAN+rVV10 at one k-point, without spin. A cell counts as relaxed if no force is over 0.15 eV/Å. A learned potential proposes how the ions follow a strain or a field, and directions in which it slides are pinned. That can leave one cell's modulus a fifth too high. The moduli are Voigt's averages, an upper bound. Neighbours are counted within 0.4 Å of the sum of their covalent radii but not across four-membered rings, and their means are over the atoms. The mean bond length averages each kind of bond's median. The formation energy is from the elements' crystals and molecules, whose runs had their own cutoff and k-meshes, with no correction. The electrons' responses are plain r²SCAN's. The spectrum is of independent electrons on a finer mesh, with the empty bands raised by HSE06's shift. Tauc's line is fitted where α is 100,000 to 400,000 per cm. The index is at 1550 nm, from that spectrum alone. The index leaves out the defects' absorption, below the Tauc gap or under 0.25 eV in r²SCAN. A nearly gapless cell's index can be a fifth from the others'.", "check_against_measurements": {"summary": "Against measurements on chalcogenide films and glasses, this method's mean error, and its root-mean-square error in a change, were: density 3% low and 4% (32 cases, and 1 with no value); Young's modulus 14% low and 20% (32 cases); index 7% high and 11% (18 cases); dielectric constant κ 4% high and 24% (8 cases, and 2 with no value); Tauc gap 22% low and 29% (27 cases). Over amorphous materials of all sorts, they were 1% high and 2% for 50 bond lengths, and 1% high and 13% for 53 coordination numbers. Between like materials the Tauc gap did no better than predicting no change. There were too few cases to judge dielectric constant κ. No formation energy or thermal conductivity was compared.", "properties": {"density": {"bar": "met", "least_change_taken_as_resolved": "10%"}, "Young's modulus": {"bar": "missed, with an error in a change of 20%, against a bar of 13% and 44% for predicting no change", "least_change_taken_as_resolved": "22%"}, "refractive index": {"bar": "missed, with an error in a change of 11%, against a bar of 3.5% and 22% for predicting no change", "least_change_taken_as_resolved": "13%"}, "mean bond length": {"bar": "missed, with an error in a change of 2.7% among films, against a bar of 2% and 22% for predicting no change", "least_change_taken_as_resolved": "4%"}, "mean coordination number": {"bar": "missed, with an error in a change of 13% (15% among films), against a bar of 10% and 69% for predicting no change", "least_change_taken_as_resolved": "17%"}}, "failed": {"Tauc gap, between like materials": "an error in a change of 29%, against a bar of 9% and 24% for predicting no change"}}, "remarks": ["Tauc's line is fitted to the cells' mean r²SCAN spectrum of independent electrons, raised by that much, where α is 100,000 to 400,000 cm⁻¹."], "caution": "Some of these results are doubtful; see the notes after them.", "density_g_per_cm3": {"mean": 5.724, "standard_error": 0.022, "cells": 6}, "youngs_modulus_gpa": {"mean": 23.178, "standard_error": 0.997, "cells": 6}, "refractive_index": {"mean": 5.145, "standard_error": 0.065, "cells": 4}, "static_dielectric_constant": {"mean": 45.86, "standard_error": 0.37, "cells": 2}, "tauc_gap_ev": {"mean": 0.585, "standard_error": 0.014, "cells": 4}, "mean_coordination": {"mean": 2.733, "standard_error": 0.018, "cells": 6}, "mean_bond_length_angstrom": {"mean": 2.776, "standard_error": 0.004, "cells": 6}, "formation_energy_ev_per_atom": {"mean": 0.05, "standard_error": 0.002, "cells": 6}, "reuss_lower_bound_on_youngs_modulus_gpa": 20.487, "neighbours": {"As": {"As": {"number": 1.36, "median_distance_angstrom": 2.49}, "Sb": {"number": 1.053, "median_distance_angstrom": 2.708}, "Te": {"number": 0.7, "median_distance_angstrom": 2.651}}, "Sb": {"As": {"number": 0.823, "median_distance_angstrom": 2.708}, "Sb": {"number": 0.24, "median_distance_angstrom": 2.954}, "Te": {"number": 2.182, "median_distance_angstrom": 2.891}}, "Te": {"As": {"number": 0.407, "median_distance_angstrom": 2.651}, "Sb": {"number": 1.624, "median_distance_angstrom": 2.891}, "Te": {"number": 0.101, "median_distance_angstrom": 2.854}}}, "spectrum": {"note": "Near and below the gap it includes the defect states that so fast a quench leaves.", "photon_energy_ev": [0.1, 0.6, 1.1, 1.6, 2.1, 2.6, 3.1, 3.6], "epsilon_2": [0.0, 5.508, 11.177, 19.664, 23.147, 22.501, 19.037, 15.826]}, "notes_on_the_results": {"remarks": ["1 of the 6 melts showed Bragg peaks at first, and ended amorphous only when cooled again, faster.", "Cell 3 gave no response to a field. Its ε∞ was very uneven or far too large, as a level in the gap can make it, and is left out.", "Cell 4 gave no response to a field. Its gap in r²SCAN is under 0.25 eV, which is too narrow for a finite field.", "Cell 2's response to a field is kept, but is doubtful. Its gap in r²SCAN is under 0.25 eV on the spectrum's finer mesh, and defect levels often inflate such a cell's ε∞, which here is 23.2.", "Where a cell's gap on that mesh is over 0.25 eV, ε∞ is 21.4.", "HSE06's highest filled and lowest empty levels at Γ, which may be a defect's, lie 0.80, 0.55, 0.51, 0.31 eV apart in the cells. It puts the six levels on each side of the gap 0.25 eV further apart, on average, than r²SCAN does.", "The cells' own indices are 5.163, 5.282, 5.176, 4.969, and those cells' mean density is 5.735 g/cm³.", "These cells' mean spectrum absorbs at the index's wavelength (α is about 50,000 cm⁻¹), so that figure is the real part."]}, "run_times": ["melt and quench on a learned NEP in LAMMPS, and an anneal on PET-MAD-S 1.6, 6 runs (98 to 102 atoms): 696 to 871 s each on 4 vCPUs (Intel Xeon).", "r²SCAN+rVV10 relaxation in VASP, 6 runs (98 to 102 atoms): 811 to 1,657 s each on 16 vCPUs (AMD EPYC, Intel Xeon).", "r²SCAN response to a field in VASP, 3 runs (98 to 102 atoms): 1,653 to 4,015 s each on 16 vCPUs (AMD EPYC, Intel Xeon).", "r²SCAN+rVV10 force constants in VASP, 3 runs (98 to 102 atoms): 369 to 1,013 s each on 16 vCPUs (AMD EPYC, Intel Xeon).", "r²SCAN+rVV10 elastic constants in VASP, 6 runs (98 to 102 atoms): 819 to 1,626 s each on 16 vCPUs (AMD EPYC, Intel Xeon).", "HSE06 levels in VASP, 4 runs (98 to 102 atoms): 154 to 227 s each on 16 vCPUs (AMD EPYC, Intel Xeon).", "r²SCAN optical spectrum in VASP, 4 runs (98 to 102 atoms): 540 to 665 s each on 16 vCPUs (AMD EPYC, Intel Xeon).", "r²SCAN response to a field in VASP, with no result: 74 s on 16 vCPUs (AMD EPYC)."]}